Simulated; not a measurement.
{"formula": "Ti4O7", "space_group": "P-1", "property": "relaxed structure and ground state", "method": {"name": "rVV10", "program": "VASP 6.6.1", "in_general": "The crystal is relaxed with density functional theory in VASP, a plane-wave PAW code, using rVV10, a nonlocal van der Waals functional, with spin. DFT starts from a learned potential's guess (PET-MAD or PET-OMat) where that lies near the starting structure, and from the starting structure too where the guess goes far. A few collinear magnetic orders are tried wherever a moment survives, and the relaxation keeps the starting symmetry unless such an order lowers it. All this is at 0 K, for perfectly ordered crystals, without zero-point energy, spin–orbit coupling or a Hubbard U. VASP gives the energies, forces and stresses, and our own optimiser moves the atoms and the cell, with the stress corrected for the finite cutoff.", "caveats": ["The ground state's runs didn't search the filling of the open d or f shell, so a state of lower energy, perhaps with a gap, may have been missed."]}, "values": {"volume_Å3_per_atom": 10.84, "density_g_per_cm3": 4.23, "formation_energy_eV_per_atom": -3.191, "band_gap_eV": 0.0, "magnetic_order": "ferromagnetic", "net_spin_moment_μB_per_formula_unit": 0.84, "largest_atomic_spin_moment_μB": 0.27}, "structure": {"cell": {"a": 5.638, "b": 6.963, "c": 7.176, "alpha": 64.33, "beta": 71.4, "gamma": 75.34}, "sites": [["Ti", "2i", 0.1854, 0.0964, 0.263], ["Ti", "2i", 0.1885, 0.0977, 0.7601], ["Ti", "2i", 0.2826, 0.6231, 0.593], ["Ti", "2i", 0.2849, 0.6321, 0.0838], ["O", "2i", 0.0267, 0.1739, 0.5182], ["O", "2i", 0.0867, 0.385, 0.7654], ["O", "2i", 0.1726, 0.7779, 0.7983], ["O", "2i", 0.2064, 0.9473, 0.0665], ["O", "2i", 0.3536, 0.3358, 0.0862], ["O", "2i", 0.3901, 0.5332, 0.3469], ["O", "2i", 0.4649, 0.8956, 0.3723]], "relaxed_in": "rVV10", "starting_structure": "a measured one from the Crystallography Open Database", "before_relaxation": {"space_group": "P-1", "cell": {"a": 5.594, "b": 6.913, "c": 7.13, "alpha": 64.09, "beta": 70.98, "gamma": 75.32}, "sites": [["Ti", "2i", 0.1813, 0.0987, 0.2582], ["Ti", "2i", 0.1875, 0.1005, 0.7573], ["Ti", "2i", 0.2826, 0.6281, 0.5915], ["Ti", "2i", 0.2828, 0.6319, 0.0892], ["O", "2i", 0.0271, 0.1692, 0.5218], ["O", "2i", 0.0862, 0.3862, 0.7631], ["O", "2i", 0.1762, 0.7792, 0.8001], ["O", "2i", 0.2091, 0.9468, 0.0622], ["O", "2i", 0.3536, 0.3404, 0.083], ["O", "2i", 0.3915, 0.5318, 0.3456], ["O", "2i", 0.4602, 0.8956, 0.373]]}}, "measured": ["Measured at an unlisted temperature: a = 5.594 Å, b = 6.913 Å, c = 7.130 Å, α = 64.09°, β = 70.98° and γ = 75.32° (Hodeau and Marezio, Journal of Solid State Chemistry, 1979; COD 1008049). The relaxed volume is 2.6% larger. In the measured cell, the relaxed fractional coordinates put every atom within 0.05 Å of its measured place."], "notes_on_the_results": {"notes": ["Relaxed Ti₄O₇: space group P-1, 22 atoms in the primitive cell, 10.84 Å³ per atom, 4.23 g/cm³", "Neighbours: Ti1, Ti2, Ti3 and Ti4 have 6 O at 1.87 to 2.20 Å [TiO₆ octahedron, uneven bonds, angles 76 to 104°]. O1, O3 and O4 have 4 Ti at 2.00 to 2.20 Å. O2, O5, O6 and O7 have 3 Ti at 1.87 to 2.12 Å. The shortest Ti–Ti distance is 2.86 Å.", "Formation energy: −3.191 eV per atom, from hcp Ti (space group P6_3/mmc) and O₂ molecules.", "Magnetism: undecided, since the lowest states are too close to rank with confidence. One has opposed spins and no net moment, and the results here are for another, which is ferromagnetic, with a net moment of 0.84 μB per formula unit (μ₀M = 0.082 T). The moments within atomic spheres, whose radii are about 0.4 of each atom's shortest bond and so grow with it, are Ti1 0.06, Ti2 0.05, Ti3 0.19, Ti4 0.27 μB.", "No state is clearly lower than this one, of those found from nine collinear starts. On the structure relaxed from parallel spins, rougher runs with fewer k-points give the states these energies in meV per magnetic atom, by the share of pairs that are opposed: all of Ti4–Ti4 at 5.18 Å and all of Ti3–Ti3 at 5.26 Å, −1.6; parallel, 0; parallel (0.2 μB on only half of the Ti), +5.1. With the full k-points, and relaxed only where that promised a gain, the best other state lies 1.4 meV per magnetic atom lower. That is within these runs' error, and here parallel spins are shown. The list leaves out further states, from +13.4 up. The atoms that count as magnetic here are half of the Ti.", "Band gap (rVV10): none, so it is a metal. The density of states at the Fermi level, averaged over about 0.1 eV, is 0.44 per eV per atom. Its spin polarisation is 29%, in favour of the majority spin."]}, "run_times": {"this_calculation": ["The learned potential PET-MAD, first guess at the structure, which DFT may not use (22 atoms): 12 s on 4 vCPUs (AMD EPYC).", "VASP, rVV10 single point, 15 runs: from 52 s (22 atoms, 60 k-points, light settings) to 87 min (44 atoms, 120 k-points, spin-polarised) on 32 vCPUs, summing to 3.2 h.", "The learned potential PET-OMat, finite-difference Hessian to precondition DFT's relaxation, 2 runs (22 atoms): 10 to 15 s each on 4 vCPUs (AMD EPYC).", "VASP, rVV10 relaxation, 2 runs (22 atoms): 16 min (100 k-points, 4 steps) and 34 min (96 k-points, spin-polarised, 6 steps) on 32 vCPUs.", "VASP, rVV10 single point with band energies (22 atoms, 240 k-points, bands at 294 k-points, spin-polarised): 45 min on 32 vCPUs (AMD EPYC).", "Together these used 153 vCPU-hours."]}}